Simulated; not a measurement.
{"formula": "Rh4AlSi3", "space_group": "R3", "property": "optical response and colour of a metal", "method": {"name": "r²SCAN", "program": "dft", "known_error": "In our tests on 21 metals, its reflectance near 633 nm missed the measured one by 4 percentage points in the median, but by 19 to 28 in copper, TiN and AuAl₂, and in an earlier test by 38 in VN."}, "notes": ["The spectrum is that of independent particles, without local fields or spin–orbit coupling. The free electrons' damping isn't calculated, but taken as 0.1 eV. The transitions between bands are smeared by 0.1 eV, and their lifetimes, which would smooth peaks and dips, are left out.", "A reflectance is a flat surface's at normal incidence, and the colour is that of its mirror reflection in daylight. They and ε are means over polarisations. The film is free-standing and has that mean ε, and the sunlight is AM1.5G. The sphere is far smaller than the wavelength, and a value for a range is a mean over photon energy. The dip is the lowest clear local minimum from 390 to 750 nm, and its place is only rough.", "The lowest plasmon is taken as the first energy at which ε₁ rises through zero with an ε₂ under 2, or under 5 if that zero is sharp. The strongest peak of energy loss can lie far higher. Over 8 eV ε₁ often grazes zero, so the plasmon can be many eV wide, and another zero could have counted. Its energy hasn't been tested against measurement."], "values": {"unscreened_plasma_energy_of_free_electrons_eV": 3.04, "polarisation_of_plasmon_and_onset": "none, as they are those of the mean ε", "lowest_plasmon_eV": 21.63, "interband_onset_eV": null, "reflectance_percent": {"450 nm": 47, "550 nm": 42, "633 nm": 40, "650 nm": 40}, "permittivity_at_633_nm": {"ε1": 9.3, "ε2": 12}, "dip_in_reflectance": {"wavelength_nm": 610, "reflectance_percent": 39}, "interband_ε2": {"0.5 eV": 17, "0.75 eV": 18, "1 eV": 25, "1.25 eV": 16, "1.5 eV": 14, "2 eV": 12, "3 eV": 17, "5 eV": 9.9}, "colour_CIELAB": {"L*": 71, "a*": 0, "b*": -5, "C*": 5}, "sunlight_absorbed_by_an_opaque_piece_percent": 54, "daylight_through_a_10_nm_film_percent": 31, "width_of_hyperbolic_range_eV": 0.0, "absorption_of_a_small_sphere_in_water_um2_per_um3": {"400 to 700 nm": 9.8, "700 to 1350 nm": 5.8}, "mean_interband_ε2_from_800_to_2500_nm": 18}, "structure": {"cell": {"a": 6.642, "c": 8.218}, "sites": [["Rh", "3a", 0, 0, 0], ["Rh", "9b", 0.0217, 0.758, 0.4647], ["Al", "3a", 0, 0, 0.6929], ["Si", "9b", 0.0996, 0.3879, 0.9032]], "relaxed_in": "r²SCAN", "starting_structure": "a calculated one, made by putting other elements into a structure from the Materials Project or the Crystallography Open Database and relaxing it with the learned potential PET-OMat"}, "ground_state": {"method": "r²SCAN", "program": "dft", "energy_above_hull_meV_per_atom": 55, "magnetic_order": "none"}, "notes_on_the_results": {"notes": ["The free electrons' plasma energy is 3.04 eV (3.0 across c and 3.1 along c). The mean ε₁ first rises through zero at 0.61 eV, but with an ε₂ of 19 that is too damped to count as a plasmon. The lowest zero that is sharp, or has little loss, is the plasmon at 21.63 eV.", "Up to 8 eV, the mean ε₂ of the transitions between bands has local peaks of 25 at 1.0 eV and 18 at 2.8 eV. It is already over 1 at 0.3 eV, the lowest energy that is looked at, so no onset is given. A clear window, in which it stays under 1 just above the plasmon, is looked for only where the plasmon lies under 5 eV.", "The absorption of a small sphere of it in water has no strong, clear peak between 0.5 and 5 eV, but rises to 34 μm² per μm³ by 5 eV. The sphere's plasmon needs ε₁ near −3.5 and a small ε₂.", "From 7.28 eV to 7.40 eV, ε₁ is negative for one polarisation and positive for another. But to count as hyperbolic it has to be larger in size than ε₂ in both, and no such range is 0.05 eV wide. Within that stretch it comes nearest at 7.34 eV, where ε is 0.20 + 10i across c and −0.21 + 10i along c."]}, "run_times": {"this_property": ["r²SCAN single point with independent-particle optics (8 atoms, 648 k-points, 97 bands, k·p interpolation between the k-points): 1.7 min on 4 vCPUs (AMD EPYC)."]}}